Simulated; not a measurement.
{"formula": "AuCr2HS4", "space_group": "P-6m2", "property": "Mössbauer parameters", "of": {"nucleus": "197Au"}, "method": {"name": "r²SCAN", "program": "dft", "known_error": "Those of linear gold(I) were 11 to 38% too small, and those of square-planar gold(III) up to 1.9 mm/s off, most of all where the measured one is near zero. These runs use the DFT code's usual PAW data, as the ground state did."}, "notes": ["The hyperfine field rests on the calculated magnetic order, leaves out its orbital and dipolar parts, which can be as large, and isn't given as a value. It has hardly been tested at this nucleus, and may be several times off.", "Spin–orbit coupling is left out, which can move the gradients at and beside Au. In our tests it moved some heavy elements' by next to nothing, and Bi's in Bi₂Se₃ by over half.", "The gradients are those of the magnetic state, whose order, uneven filling of the orbitals or slight distortion can give a site a gradient or an asymmetry that the structure's symmetry forbids.", "The remaining notes are on the crystal's structure and ground state.", "With spin–orbit coupling a gap in r²SCAN is usually too narrow, so it needn't be nearer the real one than the gap without.", "r²SCAN can choose the wrong magnetic order, or give one to a crystal that really has none."], "caution": "The crystal's structure or ground state is in some doubt; see the notes after the results.", "structure": {"cell": {"a": 3.551, "c": 12.873}, "sites": [["Au", "1a", 0, 0, 0], ["Cr", "2h", "1/3", "2/3", 0.2759], ["H", "1f", "2/3", "1/3", 0.5], ["S", "2g", 0, 0, 0.1785], ["S", "2i", "2/3", "1/3", 0.3735]], "relaxed_in": "r²SCAN", "starting_structure": "a calculated one from the Open Quantum Materials Database"}, "values": {"sites": {"Au": {"isomer_shift_mm_per_s": null, "quadrupole_splitting_mm_per_s": -5.03, "Vzz_1e21_V_per_m2": -47.4, "asymmetry": 0, "Vzz_axis": "along c (towards a neighbouring S)", "contact_hyperfine_field_T": null}}}, "ground_state": {"method": "r²SCAN", "program": "dft", "energy_above_hull_meV_per_atom": 26, "magnetic_order": "antiferromagnetic"}, "notes_on_the_results": {"notes": ["The parameters are for atoms at rest. Velocities are for the γ ray of 77.3 keV. The splitting has the sign of eQVzz, for the ground level's tabulated quadrupole moment Q of +547 mb (Stone, IAEA, INDC(NDS)-0833, 2021).", "At Au the isomer shift comes out as +1.81 mm/s.", "At Au the calculation gives a contact hyperfine field of zero.", "By Löwdin's projections in the DFT code, Au's d orbitals hold 9.68 electrons, and dxy + dx²−y² − (dxz + dyz)/2 − dz² is +0.25, with z along the axis of Vzz. These counts move charge from anions to cations, so they compare only between sites with like neighbours, and to about 0.03 electron. A positive imbalance makes Vzz more positive, but uneven p orbitals, which aren't counted, often outweigh it.", "The isomer shift is against a source in Pt, from the density at the nucleus by a straight line that is fitted to the measured shifts of 12 sites. It misses those by nearly a fifth of their range, so the shift isn't given as a value.", "The remaining notes are on the crystal's structure and ground state.", "Without a U, the gap in r²SCAN of a compound with moments on an open d shell can be several times too narrow."]}, "run_times": {"this_property": ["r²SCAN single point with electric field gradients (8 atoms, 363 k-points, spin-polarised): 30 s on 4 vCPUs (Intel Xeon).", "r²SCAN single point (8 atoms, 363 k-points, spin-polarised): 19 s on 4 vCPUs (AMD EPYC).", "Together these used 3.3 vCPU-minutes."]}}